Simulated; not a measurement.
{"layers_of": "OH", "formula": "HO", "series": "Only the coverage changes.", "face": "IrAl(110)", "about": "Part of a network of reactions for the thermal atomic layer deposition of IrAl on itself. The slab was cut from the crystal at rev-vdW-DF2's lattice (a = 3.006 Å), and is 6.5 Å thick, with its lowest 50% of atoms held and Al and Ir outermost. In rev-vdW-DF2 it had the lowest surface energy, by only 1 to 3%, of 8 endings of 5 low-index faces that aren't polar, each in its smallest cell, at chemical potentials midway between those of the film's equilibria with its two neighbouring solids. In rev-vdW-DF2's tests of this slab with Cl, CO and an adatom, a finer k-mesh than the energies' moved an energy of adsorption by up to 0.04 eV (2.2%), a wider cell (where the site was the same) by 0.02 eV (1.0%), and more held layers by 0.08 eV (4.1%), where the percentages are of those energies' mean size.", "method": "Plane-wave PAW DFT in our DFT code. rev-vdW-DF2 made the structures and vibrations, from starts that learned potentials proposed, and r²SCAN+rVV10, optB88-vdW and RPBE are single points on those structures. optB88-vdW is close kin to rev-vdW-DF2, so their agreement shows little. RPBE has no dispersion, so it binds large fragments too weakly, to the slab and to each other. A star marks what is adsorbed. Energies are electronic, with no zero-point energy unless they say so. PET-MAD ran with D3 dispersion. The slab is Al32Ir32, with its lowest 32 atoms held, in a cell of 1.02 nm² by 22.5 Å, with a dipole correction. Its k-mesh is 2×2 shifted for structures and 3×3 for energies, which are extrapolated from a Gaussian smearing of 0.2 eV. Each energy had a search for lower electronic states. rev-vdW-DF2's also tested for a magnet, and the other methods have spin only where it found one. Each layer is the lowest that was found with every copy whole and touching the slab, and with no atom of the slab over about 1.8 Å from its site. It has to repeat with the cell, so an order that doesn't fit is missed. Copies may not come within bonding distance, of about 1.25 single bonds, except by metal, Si or B atoms, or as bare P. Nothing here tests a layer against breaking up, or against a compound of the film.", "known_errors": ["Against 9 binding energies of H, O and small molecules on Ru, Rh and Ir, derived from measurements, the mean absolute error was 0.33 eV (29% of the mean size) in rev-vdW-DF2, 0.49 (43%) in r²SCAN+rVV10, 0.33 (29%) in optB88-vdW and 0.29 (25%) in RPBE. In rev-vdW-DF2, all of them were too strong. RPBE's error is mostly that of NH₃ and two alkanes, which it binds too weakly or not at all. In rev-vdW-DF2, 7 differences between them of over 0.2 eV (0.61 on average) were 25% off, and 100% had the right sign. So rev-vdW-DF2 missed our pass mark (0.2 eV and 25%, with differences under 50% off and 85% right in sign). Trends between faces are barely tested. No measured case had a halogen, a precursor or a large ligand, or was on Mo or a compound.", "Against the 7 densest layers seen in vacuum on Ru and Rh, the mean absolute error was 0.10 of a layer (17% of the mean size) in rev-vdW-DF2, 0.14 (23%) in r²SCAN+rVV10, 0.10 (17%) in optB88-vdW and 0.08 (14%) in RPBE. Ours end where one more molecule binds by under 30 kT, partly at assumed temperatures, and Cl's and Br's were 56% and 31% too dense in rev-vdW-DF2, though slow sticking may limit the measured ones. Against 2 measured falls of binding with coverage on Ru, the mean absolute error was 0.18 eV (41% of the mean size) in rev-vdW-DF2, 0.15 (34%) in r²SCAN+rVV10, 0.18 (40%) in optB88-vdW and 0.07 (16%) in RPBE. So rev-vdW-DF2 met our pass mark (20% in the layers, and 0.2 eV and 50% in the falls). No measured case was of a large ligand, or on Mo or a compound.", "For 42 random fragments and faces, a search twice as long from another seed differed by 0.010 eV a copy on average over 216 counts (4% of their mean change with coverage), and 0.24 at worst, where no atom of the slab had moved by over 0.8 Å. Where one had, it was 0.037 eV a copy on average over 69 counts (11% of their mean change with coverage), and 0.23 at worst.", "In 54 random cases with no spin in the narrower cells, VASP's r²SCAN+rVV10 gave the changes in a copy's mean energy with coverage within 0.011 eV of this program's on average (2.4% of their mean size), and 0.05 eV at worst."], "search": "At each count the learned potential PET-MAD began 64 to 96 relaxations, of ordered and random arrangements and of changes to the lowest. Another learned potential also ranked the lowest, with short anneals. DFT relaxed up to 4 of each count, and a lower one may exist.", "reaction": "H2O(g) → OH* + 0.5 H2(g)", "how_to_read": "A further copy's energy is the mean for those added since the row before. Structures have z from the clean slab's highest atom. Distances between copies leave out H. Only the last listed copy vibrates, with everything else still, and it needn't be a typical one.", "clean_face_in_rev-vdW-DF2": {"sides_Å": [[10.41, 0.0], [-3.47, 9.82]], "repeats_of_its_smallest_cell": 8, "work_function_eV": 5.22, "highest_atoms_Å": "Al 6.94 6.14 -2.25; Al 1.74 6.14 -2.25; Al 5.21 3.68 -2.25; Al 8.68 1.23 -2.25; Al 0.00 3.68 -2.25; Al 3.47 1.23 -2.25; Al 3.47 8.59 -2.25; Al -1.74 8.59 -2.25; Ir 4.34 6.14 -2.33; Ir -0.87 6.14 -2.33; Ir 2.60 3.68 -2.33; Ir 6.08 1.23 -2.33; Ir 7.81 3.68 -2.33; Ir 0.87 1.23 -2.33; Ir 0.87 8.59 -2.33; Ir 6.08 8.59 -2.33; Al 5.21 7.36 0.00; Al 0.00 7.36 0.00; Al 3.47 4.91 0.00; Al 6.94 2.45 0.00; Al -1.73 4.91 0.00; Al 1.74 2.45 0.00; Al 5.21 0.00 0.00; Al 0.00 0.00 0.00; Ir 6.08 4.91 -0.25; Ir 0.87 4.91 -0.25; Ir 4.34 2.45 -0.24; Ir 7.81 0.00 -0.24; Ir -0.87 2.45 -0.24; Ir 2.60 0.00 -0.24; Ir 2.60 7.36 -0.25; Ir -2.60 7.36 -0.25"}, "layers": [{"copies": 1, "per_nm²": 1.0, "each_further_copy_eV": {"rev-vdW-DF2": -0.59, "r²SCAN+rVV10": -0.67, "optB88-vdW": -0.66, "RPBE": -0.07, "range": "0.60 eV, 121% of their mean size (0.08 eV without RPBE)", "signs": "agree"}, "in_rev-vdW-DF2": {"copies_by_their_bonds": {"O to 2 Al and 1 Ir": 1}, "bonds_to_the_slab_Å": {"O–Al": "2.00", "O–Ir": "2.32"}, "mean_bader_charge_e": -0.81, "work_function_eV": 4.71, "largest_move_of_a_slab_atom_Å": 0.17, "the_last_copy's_wavenumbers_cm-1": "195 216 366 518 740 3592", "structure_Å": "O 2.18 3.98 1.21; H 1.95 4.14 2.15"}}, {"copies": 4, "per_nm²": 3.9, "each_further_copy_eV": {"rev-vdW-DF2": -0.68, "r²SCAN+rVV10": -0.79, "optB88-vdW": -0.75, "RPBE": -0.16, "range": "0.63 eV, 106% of their mean size (0.11 eV without RPBE)", "signs": "agree"}, "mean_of_all_copies_eV": {"rev-vdW-DF2": -0.66, "r²SCAN+rVV10": -0.76, "optB88-vdW": -0.73, "RPBE": -0.14}, "in_rev-vdW-DF2": {"copies_by_their_bonds": {"O to 2 Al and 1 Ir": 4}, "bonds_to_the_slab_Å": {"O–Al": "2.01", "O–Ir": "2.30"}, "to_the_nearest_other_copy_Å": "3.01", "mean_bader_charge_e": -0.82, "work_function_eV": 3.47, "largest_move_of_a_slab_atom_Å": 0.19, "the_last_copy's_wavenumbers_cm-1": "224 229 347 459 747 3566", "structure_Å": "O -1.37 6.49 1.26; H -1.66 6.69 2.17; O 0.37 8.95 1.26; H 0.08 9.15 2.17; O 7.31 4.04 1.26; H 7.02 4.24 2.17; O 5.57 1.58 1.26; H 5.29 1.78 2.17"}}, {"copies": 6, "per_nm²": 5.9, "each_further_copy_eV": {"rev-vdW-DF2": -0.48, "r²SCAN+rVV10": -0.59, "optB88-vdW": -0.56, "RPBE": -0.12, "range": "0.47 eV, 107% of their mean size (0.11 eV without RPBE)", "signs": "agree"}, "mean_of_all_copies_eV": {"rev-vdW-DF2": -0.6, "r²SCAN+rVV10": -0.71, "optB88-vdW": -0.67, "RPBE": -0.13}, "in_rev-vdW-DF2": {"copies_by_their_bonds": {"O to 1 Al and 1 Ir": 6}, "bonds_to_the_slab_Å": {"O–Al": "1.84 to 1.87", "O–Ir": "2.27 to 2.32"}, "to_the_nearest_other_copy_Å": "2.96 to 3.01", "mean_bader_charge_e": -0.72, "work_function_eV": 4.37, "largest_move_of_a_slab_atom_Å": 0.23, "the_last_copy's_wavenumbers_cm-1": "196 257 440 682 733 3608", "structure_Å": "O 2.97 2.59 1.43; H 2.99 1.78 1.98; O 7.24 1.18 1.53; H 8.07 1.33 2.03; O 2.00 8.62 1.47; H 2.78 8.86 2.01; O 1.23 0.15 1.44; H 1.24 -0.67 1.98; O 4.69 5.01 1.43; H 4.70 4.19 1.96; O 6.47 7.49 1.47; H 6.50 6.66 1.99"}}, {"copies": 8, "per_nm²": 7.8, "each_further_copy_eV": {"rev-vdW-DF2": -0.73, "r²SCAN+rVV10": -0.85, "optB88-vdW": -0.8, "RPBE": -0.26, "range": "0.59 eV, 89% of their mean size (0.12 eV without RPBE)", "signs": "agree"}, "mean_of_all_copies_eV": {"rev-vdW-DF2": -0.63, "r²SCAN+rVV10": -0.74, "optB88-vdW": -0.7, "RPBE": -0.16}, "in_rev-vdW-DF2": {"copies_by_their_bonds": {"O to 1 Al and 1 Ir": 8}, "bonds_to_the_slab_Å": {"O–Al": "1.85", "O–Ir": "2.29"}, "to_the_nearest_other_copy_Å": "3.01", "mean_bader_charge_e": -0.72, "work_function_eV": 4.3, "largest_move_of_a_slab_atom_Å": 0.22, "the_last_copy's_wavenumbers_cm-1": "199 251 446 691 735 3604", "structure_Å": "O 9.17 -0.10 1.47; H 9.14 0.73 1.97; O 2.22 4.81 1.47; H 2.20 5.65 1.97; O -0.32 8.57 1.47; H -1.12 8.32 1.97; O 4.89 1.21 1.47; H 4.09 0.95 1.97; O 6.62 3.67 1.47; H 5.83 3.41 1.97; O -2.06 6.12 1.47; H -2.85 5.86 1.97; O 0.49 2.35 1.47; H 0.46 3.19 1.97; O 3.96 7.26 1.47; H 3.94 8.10 1.97"}}, {"copies": 10, "per_nm²": 9.8, "mean_of_all_copies_eV": {"rev-vdW-DF2": -0.63, "r²SCAN+rVV10": -0.7, "optB88-vdW": -0.74, "RPBE": -0.16}, "in_rev-vdW-DF2": {"copies_by_their_bonds": {"O to 2 Al and 1 Ir": 6, "O to 1 Al": 2, "O to 1 Al and 1 Ir": 2}, "bonds_to_the_slab_Å": {"O–Al": "1.82 to 2.05", "O–Ir": "2.29 to 2.35"}, "to_the_nearest_other_copy_Å": "2.78 to 2.88", "mean_bader_charge_e": -0.8, "work_function_eV": 3.07, "largest_move_of_a_slab_atom_Å": 1.23, "the_last_copy_is_bonded": "O to 1 Al and 1 Ir", "the_last_copy's_wavenumbers_cm-1": "169 284 439 494 790 3625", "structure_Å": "O 3.90 6.69 1.35; H 3.76 7.20 2.16; O 4.75 4.12 2.62; H 4.37 4.24 3.51; O -1.41 6.58 1.33; H -1.81 7.10 2.07; O 5.53 1.67 1.33; H 5.13 2.19 2.07; O 0.26 8.98 1.33; H -0.36 9.19 2.08; O 7.20 4.07 1.33; H 6.58 4.28 2.08; O 9.00 -0.29 1.60; H 8.66 0.44 2.17; O -2.19 9.03 2.62; H -2.57 9.15 3.51; O 0.43 1.78 1.35; H 0.28 2.29 2.16; O 2.05 4.62 1.60; H 1.71 5.34 2.17"}}, {"copies": 12, "per_nm²": 11.7, "mean_of_all_copies_eV": {"rev-vdW-DF2": -0.66, "r²SCAN+rVV10": -0.73, "optB88-vdW": -0.79, "RPBE": -0.19}, "in_rev-vdW-DF2": {"copies_by_their_bonds": {"O to 1 Al": 4, "O to 2 Al and 1 Ir": 4, "O to 1 Al and 1 Ir": 4}, "bonds_to_the_slab_Å": {"O–Al": "1.80 to 2.00", "O–Ir": "2.23 to 2.31"}, "to_the_nearest_other_copy_Å": "2.62 to 2.87", "mean_bader_charge_e": -0.79, "work_function_eV": 3.32, "largest_move_of_a_slab_atom_Å": 1.25, "the_last_copy_is_bonded": "O to 1 Al", "the_last_copy's_wavenumbers_cm-1": "163 264 280 502 689 3736", "structure_Å": "O 2.44 5.68 2.73; H 2.88 5.51 3.58; O 1.45 0.89 1.27; H 1.96 0.80 2.10; O -0.36 5.70 1.27; H -0.10 5.25 2.10; O 6.58 0.79 1.26; H 6.84 0.34 2.10; O 8.48 2.93 1.54; H 8.85 2.27 2.20; O 1.53 7.84 1.54; H 1.91 7.18 2.20; O 7.00 8.21 1.54; H 7.75 8.08 2.20; O 9.38 0.78 2.73; H 9.83 0.61 3.57; O -1.08 8.08 2.73; H -0.76 7.72 3.58; O 4.92 5.80 1.27; H 5.43 5.71 2.10; O 3.53 3.30 1.54; H 4.28 3.17 2.20; O 5.87 3.17 2.73; H 6.18 2.81 3.58"}}, {"copies": 14, "per_nm²": 13.7, "mean_of_all_copies_eV": {"rev-vdW-DF2": -0.63, "r²SCAN+rVV10": -0.69, "optB88-vdW": -0.77, "RPBE": -0.14}, "in_rev-vdW-DF2": {"copies_by_their_bonds": {"O to 1 Al": 6, "O to 2 Al and 1 Ir": 4, "O to 2 Al": 2, "O to 1 Al and 1 Ir": 2}, "bonds_to_the_slab_Å": {"O–Al": "1.80 to 1.98", "O–Ir": "2.24 to 2.27"}, "to_the_nearest_other_copy_Å": "2.65 to 2.83", "mean_bader_charge_e": -0.8, "work_function_eV": 4.05, "largest_move_of_a_slab_atom_Å": 1.24, "the_last_copy_is_bonded": "O to 1 Al", "the_last_copy's_wavenumbers_cm-1": "161 255 378 487 717 3714", "structure_Å": "O 0.86 6.60 2.70; H 1.45 7.26 3.12; O -1.53 6.56 1.35; H -1.90 6.97 2.17; O 5.41 1.65 1.35; H 5.04 2.06 2.17; O 2.67 8.90 2.63; H 3.24 9.52 3.13; O 0.47 1.84 1.32; H 0.15 2.49 2.02; O 3.94 6.75 1.32; H 3.62 7.40 2.02; O 2.14 4.57 1.49; H 1.74 5.24 2.13; O 5.61 9.48 1.49; H 5.21 10.15 2.13; O -0.80 4.00 2.63; H -0.23 4.61 3.13; O 7.15 4.11 1.35; H 6.51 4.32 2.11; O 7.80 1.69 2.70; H 8.39 2.35 3.12; O 4.82 4.23 2.62; H 4.53 4.48 3.51; O 0.20 9.02 1.35; H -0.43 9.23 2.11; O -2.13 9.14 2.62; H -2.41 9.39 3.51"}}, {"copies": 16, "per_nm²": 15.6, "mean_of_all_copies_eV": {"rev-vdW-DF2": -0.57, "r²SCAN+rVV10": -0.64, "optB88-vdW": -0.71, "RPBE": -0.06}, "in_rev-vdW-DF2": {"copies_by_their_bonds": {"O to 1 Al": 7, "O to 2 Al and 1 Ir": 5, "O to 2 Al": 2, "O to 1 Al and 1 Ir": 2}, "bonds_to_the_slab_Å": {"O–Al": "1.80 to 2.00", "O–Ir": "2.18 to 2.32"}, "to_the_nearest_other_copy_Å": "2.50 to 2.72", "mean_bader_charge_e": -0.8, "work_function_eV": 4.26, "largest_move_of_a_slab_atom_Å": 1.29, "the_last_copy_is_bonded": "O to 1 Al", "the_last_copy's_wavenumbers_cm-1": "201 261 507 566 810 3636", "structure_Å": "O 5.25 8.80 1.42; H 4.51 9.03 2.09; O -1.40 6.75 1.36; H -1.85 7.36 2.07; O 3.84 3.88 1.28; H 2.96 3.79 1.75; O 2.93 9.31 2.64; H 2.56 8.55 3.12; O -0.79 4.39 2.71; H -1.30 3.68 3.15; O 5.50 1.72 1.36; H 4.95 2.09 2.10; O 1.28 6.81 2.57; H 0.90 6.09 3.11; O 8.03 1.95 2.63; H 7.59 1.21 3.09; O 2.54 1.33 2.64; H 2.47 1.81 3.48; O 1.35 3.66 1.52; H 0.57 3.85 2.15; O -0.14 1.33 1.49; H -0.92 1.57 2.12; O 0.29 9.14 1.38; H -0.14 9.64 2.14; O 7.18 4.29 1.37; H 6.71 4.89 2.09; O 3.61 6.56 1.23; H 2.94 6.56 1.99; O -2.67 8.64 2.65; H -2.11 9.27 3.16; O 6.02 6.21 2.65; H 6.60 6.79 3.19"}}], "denser_layers": "With 17 copies PET-MAD's relaxations left no such layer: two copies came within bonding distance (20 starts); one of the slab's atoms left its site (12 starts). DFT didn't try that count. So the last row is where the search ended, and a real layer may saturate before or after it.", "unevenness": "In rev-vdW-DF2 these counts lie above patches of a thinner and a denser layer: 6 (0.37 eV a cell), 8 (0.23 eV a cell), 10 (0.27 eV a cell). Either the copies gather into islands, or the denser layer rebuilds the face, or the cell or the search missed a lower arrangement.", "whether_the_methods_agree_on_further_copies": {"margin_eV": 0.05, "on_each_member's_sign": {"agree": 4, "disagree": 0}, "on_each_pair's_order": {"agree": 3, "disagree": 0, "too_close_to_tell": 3}}, "doubts": ["Some of these results are doubtful; see the notes after them."], "notes_on_the_results": {"doubts": ["With 10, 12, 14, 16 in the cell, atoms of the slab move by up to 1.3 Å, which the listed structures don't show. So those energies include a lifting of atoms or a rebuilding of the face, which wasn't searched for itself. They can lie several eV a cell above the lowest, so no further copy's energy is listed between such a row and the next."]}, "run_times": ["a search for a fragment's layers with the learned potential PET-MAD (100 atoms): 2,817 s on 16 vCPUs (AMD EPYC).", "anneals by molecular dynamics, and relaxations with a learned potential, and not DFT, 8 runs (66 to 96 atoms): 105 to 171 s each on one shared H100.", "relaxations with a learned potential, and not DFT, 8 runs (66 to 96 atoms): 1 to 2 s each on one shared H100.", "rev-vdW-DF2 relaxation of a slab in our DFT code, 33 runs (64 to 96 atoms): 18 to 141 s each on 16 vCPUs (AMD EPYC).", "rev-vdW-DF2 single point on a slab in our DFT code, with a search for lower electronic states, 10 runs (64 to 96 atoms): 18 to 280 s each on 16 vCPUs (AMD EPYC).", "r²SCAN+rVV10 single point on a slab in our DFT code, with a search for lower electronic states, 9 runs (64 to 96 atoms): 67 to 161 s each on 16 vCPUs (AMD EPYC).", "optB88-vdW single point on a slab in our DFT code, with a search for lower electronic states, 9 runs (64 to 96 atoms): 24 to 53 s each on 16 vCPUs (AMD EPYC, Intel Xeon).", "RPBE single point on a slab in our DFT code, with a search for lower electronic states, 9 runs (64 to 96 atoms): 18 to 39 s each on 16 vCPUs (AMD EPYC).", "rev-vdW-DF2 force constants of an adsorbate by finite differences in our DFT code, 8 runs (66 to 96 atoms): 131 to 258 s each on 16 vCPUs (AMD EPYC)."]}